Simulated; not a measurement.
{"formula": "GaAs", "space_group": "F-43m", "property": "a dopant's or impurity's charge states, levels and formation energy", "of": {"defect": "I on As's site"}, "series": ["Guests on As's site in GaAs (F-43m)", "I on As's site in different crystals"], "results": {"r²SCAN": {"method": {"name": "r²SCAN supercell at one k-point, searched from several starting structures in PBEsol, corrected for its size, and set against HSE06's band edges, with the energies of the states that are stable or nearly so from a larger supercell of 128 atoms at four k-points", "program": "VASP 6.6.1 for the supercells and the alignment of the band edges, and our DFT code for the host's permittivities, gap in HSE06 and competing phases, with our own scripts for the search, the relaxations and the size correction", "known_error": "As it's run here, against 16 measured levels of s and p elements on a site (12 in Si or Ge), this method was 0.09 eV off on average, or 7% of the gap (34% at worst), where guessing mid-gap is 31% off. That passed our mark. It gave no value for 2 more. The tests of the method as it's run here weren't blind: the calculation, and our rules for which values count, were refined after results on those cases had been seen, though nothing was fitted to them. Formation energies were checked only for 8 interstitial 3d metals in Si, and were 0.43 eV (16%) from measured ones on average, and mostly too low.", "formation_energies": "They are VASP's, all lowered by 0.02 eV, which is our DFT code's difference from it on single points at a charge of +2, each with its own elements. That is because VASP's PAW files here are lighter."}, "values": {"host_band_gap_in_HSE06_eV": 1.36, "stable_charges": [2, 1, 0], "further_charges_may_be_stable": true, "transition_levels": [{"charges": "+2/+1", "rests_on": "a hydrogen-like model with r²SCAN's band mass", "above_valence_band_eV": 1.33, "below_conduction_band_eV": 0.02, "kind": "shallow donor"}, {"charges": "+1/0", "rests_on": "a hydrogen-like model with r²SCAN's band mass", "above_valence_band_eV": 1.35, "below_conduction_band_eV": 0.01, "kind": "shallow donor"}], "formation_energy_with_fermi_level_at_valence_band_top_eV": {"+2": 0.62, "+1": 1.95, "0": 3.3}, "formation_energy_with_fermi_level_in_mid_gap_eV": 1.97, "growth_for_these_energies": {"favours_the_defect": "most", "chemical_potentials_from_elements_at_0_K_eV": {"I": -1.06, "As": -0.9}, "in_equilibrium_with": ["elemental Ga", "I₂ gas at 1000 K and 1 bar"]}}, "bader_charges": {"method": "Bader's partition of r²SCAN's density in our DFT code, on VASP's structures and spins, in units of e. They are usually much smaller than formal charges.", "by_the_cell's_charge": {"+2": {"guest": -0.4, "atom_that_it_replaces": -0.77, "nearest_neighbours": [{"element": "Ga", "count": 4, "mean_charge": 0.78, "in_the_perfect_crystal": 0.77}]}}}, "second_code": {"method": "Our DFT code repeated the stable states in r²SCAN as single points on VASP's structures and spins, with its own PAW files and its own energies of the elements. It then searched each for a lower electronic state, with the spin free and the atoms held. The structures, the band edges, any change in a larger supercell and any hydrogen-like estimate are taken from the first calculation, so those aren't checked.", "formation_energy_from_the_elements_in_mid_gap": {"VASP_eV": 1.84, "dft_eV": 1.82, "difference_as_percent": -1.3}, "search_by_charge": {"+2": "It found no state more than 0.05 eV lower."}}}, "HSE06": {"method": {"name": "HSE06 supercell at one k-point, with the atoms relaxed from where r²SCAN left them after a search in PBEsol, and corrected for its size, with r²SCAN's changes of energy in a larger supercell of 128 atoms at four k-points", "program": "Our DFT code, after the semilocal runs in VASP 6.6.1, with our own scripts for the search, the relaxations and the size correction", "known_error": "As it's run here, against 18 measured levels of s and p elements on a site (13 in Si or Ge), this method was 0.08 eV off on average, or 9% of the gap (36% at worst), and mostly too high, where guessing mid-gap is 32% off. That passed our mark. The tests of the method as it's run here weren't blind: the calculation, and our rules for which values count, were refined after results on those cases had been seen, though nothing was fitted to them."}, "values": {"host_band_gap_eV": 1.36, "stable_charges": [2, 1, 0], "further_charges_may_be_stable": true, "transition_levels": [{"charges": "+2/+1", "rests_on": "a hydrogen-like model with r²SCAN's band mass", "above_valence_band_eV": 1.33, "below_conduction_band_eV": 0.02, "kind": "shallow donor"}, {"charges": "+1/0", "rests_on": "a hydrogen-like model with r²SCAN's band mass", "above_valence_band_eV": 1.36, "below_conduction_band_eV": 0.0, "kind": "shallow donor"}]}}, "DD-RSH-CAM": {"method": {"name": "DD-RSH-CAM supercell at one k-point, with the atoms relaxed from where r²SCAN left them after a search in PBEsol, and corrected for its size, with r²SCAN's changes of energy in a larger supercell of 128 atoms at four k-points", "program": "Our DFT code, after the semilocal runs in VASP 6.6.1, with our own scripts for the search, the relaxations and the size correction", "known_error": "As it's run here, against 16 measured levels of s and p elements on a site (13 in Si or Ge), this method was 0.10 eV off on average, or 10% of the gap (42% at worst), and mostly too high, where guessing mid-gap is 31% off. That passed our mark. It gave no value for 2 more. The tests of the method as it's run here weren't blind: the calculation, and our rules for which values count, were refined after results on those cases had been seen, though nothing was fitted to them."}, "values": {"host_band_gap_eV": 1.57, "stable_charges": null, "transition_levels": [{"charges": "+2/0", "above_valence_band_eV": null, "below_conduction_band_eV": null}]}}}, "formation_energy_from_the_elements_in_mid_gap": {"about": "The guest comes from its element at 0 K, and any atom that it replaces returns to its own, so no compound limits their chemical potentials. The Fermi level is in the middle of HSE06's gap, and each method has its own lowest charge there. The elements have r²SCAN's structures and magnetic orders in each method, but for weak moments and moves worth under 0.05 eV, and any change that r²SCAN found in a larger supercell is added in each. Unless it's noted otherwise, the r²SCAN and rev-vdW-DF2 values are VASP's, shifted by our DFT code's difference from it on single points in r²SCAN. The HSE06 value comes from the same code and supercells as its levels, with no dispersion forces. The rev-vdW-DF2 value comes from single points in VASP on r²SCAN's structures and spins, at each charge within 0.5 eV of the lowest in r²SCAN. HSE06's and rev-vdW-DF2's formation energies haven't been checked against measurements.", "r²SCAN": {"program": "VASP, shifted towards our DFT code", "charge": 2, "energy_eV": 1.82}, "HSE06": {"program": "our DFT code", "charge": 2, "energy_eV": 1.72, "by_charge_with_fermi_level_at_valence_band_top_eV": {"+2": 0.36}}, "rev-vdW-DF2": {"program": "VASP, shifted towards our DFT code", "charge": 2, "energy_eV": 1.74}, "agreement": {"on_the_sign": "they agree", "spread_eV": 0.1, "spread_as_percent_of_the_mean_size": 6}}, "explaining_quantities": {"about": "These are for the first supercell, and the charges that came out stable, except those whose energy is only an estimate. Each functional relaxes from the last one's structure, and stops once it's predicted to gain under 8 meV more (16 in r²SCAN, after its first step), so distances may be a few hundredths of an Å off its own minimum, or still the last one's. One k-point can split bonds that should be equal, by as much as 6% for a soft centre in a narrow gap, and so a splitting of that size doesn't show a real distortion. A guest's move off its site may be false too. Orbitals are Kohn–Sham ones at the supercell's one k-point, which misses the band edges, and count from that functional's own valence-band top with no correction for the cell's charge, so they aren't transition levels. The nearest atoms needn't all be bonded.", "host_band_edges_on_r²SCAN's_structure_with_the_mean_potentials_aligned": {"r²SCAN": {"valence_band_top_eV": 0.0, "conduction_band_bottom_eV": 0.93}, "HSE06": {"valence_band_top_eV": -0.17, "conduction_band_bottom_eV": 1.19}}, "host_static_permittivity_in_r²SCAN_principal_values": [13.6, 13.6, 13.6], "r²SCAN": {"moments_and_shares": "within VASP's atomic spheres", "nearest_atoms_of_the_replaced_atom_Å": {"Ga": [2.45, 2.45, 2.45, 2.45]}, "by_charge": {"+2": {"no_atom_moved_in_this_functional": true, "nearest_atoms_Å": {"Ga": [2.79, 2.8, 2.86, 2.86]}, "guest_off_its_site_Å": 0.05, "largest_move_of_a_host_atom_Å": 0.38, "the_cell's_moment_μB": 0, "highest_filled_orbital": {"eV": -0.26, "percent_on_the_guest": 1}, "lowest_empty_orbital": {"eV": 1.62, "percent_on_the_guest": 6}}}}, "HSE06": {"moments_and_shares": "Hirshfeld's and Voronoi's, in our DFT code", "nearest_atoms_of_the_replaced_atom_Å": {"Ga": [2.45, 2.45, 2.45, 2.45]}, "by_charge": {"+2": {"nearest_atoms_Å": {"Ga": [2.8, 2.81, 2.86, 2.86]}, "guest_off_its_site_Å": 0.04, "largest_move_of_a_host_atom_Å": 0.39, "the_cell's_moment_μB": 0, "highest_filled_orbital": {"eV": -0.33, "percent_on_the_guest": 1}, "lowest_empty_orbital": {"eV": 2.02, "percent_on_the_guest": 6}}}}, "DD-RSH-CAM": {"moments_and_shares": "Hirshfeld's and Voronoi's, in our DFT code", "nearest_atoms_of_the_replaced_atom_Å": {"Ga": [2.45, 2.45, 2.45, 2.45]}, "by_charge": {"+2": {"is_settled": false, "nearest_atoms_Å": {"Ga": [2.79, 2.8, 2.85, 2.85]}, "guest_off_its_site_Å": 0.04, "largest_move_of_a_host_atom_Å": 0.38, "the_cell's_moment_μB": 0, "highest_filled_orbital": {"percent_on_the_guest": 1}, "lowest_empty_orbital": {"eV": 2.04, "percent_on_the_guest": 6}}, "0": {"is_settled": false, "nearest_atoms_Å": {"Ga": [2.79, 2.8, 2.81, 3.65]}, "guest_off_its_site_Å": 0.34, "largest_move_of_a_host_atom_Å": 1.53, "the_cell's_moment_μB": 0, "highest_filled_orbital": {"eV": 0.93, "percent_on_the_guest": 1}, "lowest_empty_orbital": {"eV": 2.29, "percent_on_the_guest": 7}}}}}, "structure": {"host": {"relaxed_in": "r²SCAN", "relaxed_by": "our DFT code", "cell": {"a": 5.668}, "sites": [["Ga", "4a", 0, 0, 0], ["As", "4c", 0.25, 0.25, 0.25]], "starting_structure": "a measured one from the Crystallography Open Database"}, "defect_in_r²SCAN": {"supercell_vectors_Å": [[-8.502, 0.0, 8.502], [0.0, 8.502, 8.502], [-8.502, 8.502, 0.0]], "the_16_nearest_atoms_from_the_guest_by_charge_Å": {"+2": [["Ga", 1.63, -1.57, 1.63], ["Ga", -1.64, -1.56, -1.64], ["Ga", 1.62, 1.7, -1.63], ["Ga", -1.63, 1.7, 1.62], ["As", 2.86, -2.82, -0.03], ["As", -0.03, -2.82, 2.86], ["As", 0.02, -2.82, -2.86], ["As", -2.86, -2.82, 0.02], ["As", 2.85, 0.02, -2.86], ["As", -2.86, 0.02, 2.86], ["As", 2.87, 0.09, 2.87], ["As", -2.87, 0.1, -2.88], ["As", 2.86, 2.91, 0.04], ["As", 0.05, 2.91, 2.86], ["As", -2.87, 2.91, -0.06], ["As", -0.06, 2.91, -2.87]]}}}, "notes": {"on all the methods": ["Charges from +2 to 0 were calculated, in a supercell of 54 atoms whose images lie 12.0 Å apart. There, at one mean-value k-point, away from Γ, VASP relaxed 44 defect structures with PBEsol, and then, with r²SCAN, the best at each charge that the defect held. A relaxation stops, often at its first step in the second functional, once it is predicted to gain under 4 meV more in the first or 8 meV in the second (16 after its first step), and that gain is counted. One that runs out of steps may have up to 50 meV left. The size correction (after Kumagai and Oba) uses a static permittivity of 13.6. Of the structures in PBEsol, 28 began from random distortions, at charges of +2, +1 and 0. Where PBEsol left other forms near the best there, the lowest few were relaxed in r²SCAN too. Last, three in PBEsol began from the best structure of a nearby charge. That stage found no clearly lower state that is counted.", "No run was made at a negative charge, since the search stops where PBEsol shows no level of the defect's own for more electrons, so such a state isn't ruled out.", "Only the nearest neighbours are listed, so longer bonds may be left out.", "Every value leaves out spin–orbit coupling, which in r²SCAN narrows the host's gap by 0.11 eV (11%).", "The host was relaxed with its symmetry kept. On a coarser k-mesh that both codes took, VASP's gap with the supercell's PAW files differs from our DFT code's in HSE06 by −0.016 eV (−1.2%), and in DD-RSH-CAM by −0.075 eV (−4.7%). The conduction-band bottom is set by our DFT code's gap, so depths below it from VASP's cells would change by as much against VASP's own.", "DD-RSH-CAM's share of exact exchange comes from the electronic permittivity in r²SCAN, and wasn't made self-consistent. Fitted to the screening in the random-phase approximation on r²SCAN's bands, its inverse range is 1.20 Å⁻¹.", "The search can still miss a lower structure. In 91 settled defects of a random sample, twelve further random starting structures at each charge that they held lowered the least energy at some Fermi level by over 0.1 eV in 11, in r²SCAN's first supercell. The median of those falls was 0.4 eV (17% of the gap), and the largest 1.9 eV. Counting unstable charges too, 27 of 424 states fell by over 0.1 eV. This record's values include no such further random structures.", "To scale any error here, 0.1 eV is 7.4% of this crystal's gap in HSE06. The tests and other runs of ours that the methods' notes cite mostly used earlier builds of the programs."], "on r²SCAN": ["Aligned by the mean electrostatic potential, HSE06's valence-band top lies 0.17 eV below r²SCAN's, and its conduction-band bottom 0.25 eV above r²SCAN's, whose gap is 0.93 eV with the supercell's settings. Unless it is said below, a deep level stays put while those edges move, so its depth changes by that edge's shift.", "With r²SCAN, VASP also relaxed the states that are stable or nearly so in a larger supercell, of 128 atoms whose images lie 16.0 Å apart, and corrected them likewise. That changed their energies by −0.03 eV at +2, +0.04 eV at +1 and +0.11 eV at 0. In that cell they and the perfect crystal were last relaxed with four k-points in place of one, which by itself changed their energies by up to 0.06 eV. The results include those changes, while the structures are the first cell's. Any other charge takes the change of the nearest one that was repeated. Counting from the valence-band top, the first cell alone gave (+2/0) at 1.31 eV.", "The level (+2/+1) is shallow: no deeper state of its electron was found by a search that began in PBEsol, and a hydrogen-like model with a calculated band mass of 0.072 free-electron masses binds it by roughly 0.021 eV. The level (+1/0) is shallow: no deeper state of its electron was found by a search that began in PBEsol, and a hydrogen-like model with a calculated band mass of 0.072 free-electron masses binds it by under 0.01 eV.", "At a charge of +2, it has 4 Ga at 2.79 to 2.86 Å, where As had 4 Ga at 2.45 Å.", "At a charge of 0 it or the atoms near it can rearrange, but the best such structure that was found misses being stable by 0.07 eV where it comes nearest: it has 3 Ga at 2.80 Å, where As had 4 Ga at 2.45 Å (of which 1 Ga is now 3.77 Å away), and lies 0.3 Å off the site, and one Ga atom has moved 1.6 Å away from the defect's site.", "I₂ is taken as no richer than at 1000 K and 1 bar, and all else is at 0 K.", "The supercell's shape and volume were held, and the strain around this I reaches its images, so the formation energies may be too high or too low.", "The chemical potentials rest on energies at 0 K in r²SCAN, by our DFT code, of the elements, the host and any competing phases, each relaxed within its symmetry and searched for lower magnetic states in small cells. Those phases were picked from lists of known and predicted crystals by earlier calculations and learned potentials' estimates, so one may have been missed. Unmeasured cells that seem to be only the host with a little of the guest weren't counted."], "on HSE06": ["Our DFT code then relaxed the perfect cell and three of the defect's structures in HSE06, on the same lattice. The perfect cell's atoms hardly moved. The valence-band top is the perfect cell's highest level, moved by HSE06's step from its k-point to the true top, and the gap of 1.4 eV is HSE06's by our DFT code.", "At each structure's end our DFT code searched for a lower electronic state, with the net spin free. The atoms were held in that search, so it can miss a state that is lower only once they have moved. For the states that count it found none more than 0.03 eV lower.", "With r²SCAN, VASP also relaxed the states that are stable or nearly so in a larger supercell, of 128 atoms whose images lie 16.0 Å apart, and corrected them likewise. That changed their energies by −0.03 eV at +2, +0.04 eV at +1 and +0.11 eV at 0. In that cell they and the perfect crystal were last relaxed with four k-points in place of one, which by itself changed their energies by up to 0.06 eV. HSE06 wasn't run in that cell, and its energies at those charges are given the same changes. Any other charge takes the change of the nearest one that was repeated.", "As the Fermi level rises through the gap, the defect's charge goes from +2 to +1, then 0. (+2/+1) is shallow: no deeper state of its electron was found, and a hydrogen-like model with a calculated band mass of 0.072 free-electron masses binds it by roughly 0.021 eV. (+1/0) is shallow: no deeper state of its electron was found, and a hydrogen-like model with a calculated band mass of 0.072 free-electron masses binds it by under 0.01 eV. No negative state was found to be stable in the gap.", "Counting from the valence-band top, the study from r²SCAN's energies, in the same gap, has (+2/+1) shallow, about 0.021 eV from the conduction-band bottom by a hydrogen-like model; (+1/0) shallow, under 0.01 eV from the conduction-band bottom by a hydrogen-like model.", "At a charge of +2, it has 4 Ga at 2.80 to 2.86 Å, where As had 4 Ga at 2.45 Å.", "At a charge of 0 it can rearrange, but the best such structure that was found misses being stable by 0.23 eV where it comes nearest: it has 3 Ga at 2.80 Å, where As had 4 Ga at 2.45 Å (of which 1 Ga is now 3.68 Å away), and lies 0.3 Å off the site, and one Ga atom has moved 1.5 Å away from the defect's site.", "The defect's own relaxation in HSE06 gained 0.00 eV at +2, 0.01 eV at +1 and 0.02 eV at 0.", "A shallow level's depth isn't the hybrid's own, since the model takes the mass and permittivity that the study in r²SCAN used."], "on DD-RSH-CAM": ["Our DFT code then relaxed the perfect cell and three of the defect's structures in DD-RSH-CAM, on the same lattice. The perfect cell's atoms hardly moved. The valence-band top is the perfect cell's highest level, moved by DD-RSH-CAM's step from its k-point to the true top, and the gap of 1.6 eV is DD-RSH-CAM's by our DFT code. DD-RSH-CAM's share of exact exchange falls from 100% at short range to 9% at long range, which is the inverse of the crystal's electronic permittivity, and is half way between at 0.4 Å.", "A carrier that is widely spread in r²SCAN isn't shown to be localised in the hybrid. Such an electron's level is less sure. The levels beside a charge of 0 aren't settled.", "At each structure's end our DFT code searched for a lower electronic state, with the net spin free. The atoms were held in that search, so it can miss a state that is lower only once they have moved. For the states that count it found none more than 0.03 eV lower.", "With r²SCAN, VASP also relaxed the states that are stable or nearly so in a larger supercell, of 128 atoms whose images lie 16.0 Å apart, and corrected them likewise. That changed their energies by −0.03 eV at +2, +0.04 eV at +1 and +0.11 eV at 0. In that cell they and the perfect crystal were last relaxed with four k-points in place of one, which by itself changed their energies by up to 0.06 eV. DD-RSH-CAM wasn't run in that cell, and its energies at those charges are given the same changes. Any other charge takes the change of the nearest one that was repeated.", "As the Fermi level rises through the gap, the defect's charge seems to go from +2 to 0. (+2/0) isn't settled, and came out 1.45 eV above the valence-band top and 0.12 eV below the conduction-band bottom. It takes more than one electron at once, but there the charge +1 lies 0.07 eV higher, so near that a negative U isn't shown. No negative state was found to be stable in the gap.", "Counting from the valence-band top, the study from r²SCAN's energies, in HSE06's gap of 1.4 eV, has (+2/+1) shallow, about 0.021 eV from the conduction-band bottom by a hydrogen-like model; (+1/0) shallow, under 0.01 eV from the conduction-band bottom by a hydrogen-like model.", "At a charge of +2, it has 4 Ga at 2.79 to 2.85 Å, where As had 4 Ga at 2.45 Å. At a charge of 0, it has 3 Ga at 2.80 Å, where As had 4 Ga at 2.45 Å (of which 1 Ga is now 3.65 Å away), and lies 0.3 Å off the site, and one Ga atom has moved 1.5 Å away from the defect's site.", "The defect's own relaxation in DD-RSH-CAM gained 0.00 eV at +2, 0.01 eV at +1 and 0.03 eV at 0.", "The following capture's numbers are only for information, and aren't settled, since one of its two states isn't counted as stable. At a charge of 0 the defect can capture a hole from the valence-band top, which frees 1.39 eV. The atoms then move, by 4.8 amu^½ Å in mass-weighted distance, and give 0.32 eV to phonons, so the emission peaks at 1.06 eV. By the forces that set off that motion, the phonons' mean energy is 18 meV, and so the Huang–Rhys factor is 18. That makes the band 0.18 eV wide at half its height in the cold, and 0.31 eV at 300 K. The two states' parabolas cross 0.88 eV up, which is the classical barrier to capture without light. Any error in DD-RSH-CAM's gap passes into these energies. This capture is at the level (+1/0), 1.39 eV above the valence-band top and 0.19 eV below the conduction-band bottom. That isn't among the levels above, since the state at a charge of +1 misses being stable by 0.07 eV where it comes nearest. In that state, with one unpaired electron, it has 4 Ga at 2.78 to 3.19 Å, where As had 4 Ga at 2.45 Å, and lies 0.3 Å off the site, and one Ga atom has moved 1.0 Å away from the defect's site."]}, "run_times": ["HSE06 single point, with a search for lower states, in our DFT code (54 atoms): 153 s on 8 vCPUs (AMD EPYC).", "HSE06 relaxation, with a search for lower states, in our DFT code (54 atoms): 97 s on 8 vCPUs (AMD EPYC).", "HSE06 band edges of the host in our DFT code (2 atoms): 4 s on 16 vCPUs (AMD EPYC).", "HSE06 relaxation, with a search for lower states, in our DFT code, 3 runs (54 atoms): 13 to 18 s each on one H200.", "DD-RSH-CAM single point, with a search for lower states, in our DFT code (54 atoms): 197 s on 8 vCPUs (AMD EPYC).", "DD-RSH-CAM relaxation, with a search for lower states, in our DFT code (54 atoms): 93 s on 8 vCPUs (AMD EPYC).", "DD-RSH-CAM band edges of the host in our DFT code (2 atoms): 6 s on 16 vCPUs (AMD EPYC).", "DD-RSH-CAM relaxation, with a search for lower states, in our DFT code, 3 runs (54 atoms): 18 to 25 s each on one H200.", "DD-RSH-CAM single point, with a search for lower states, in our DFT code (54 atoms): 24 s on one H200.", "HSE06 single point of a reference in our DFT code, 2 runs (2 to 4 atoms): 17 to 28 s each on 8 vCPUs (AMD EPYC).", "r²SCAN single point, with a search for lower states, in our DFT code, 2 runs (54 atoms): 32 to 109 s each on 8 vCPUs (AMD EPYC, Intel Xeon).", "r²SCAN single point of a reference in our DFT code, 2 runs (2 to 4 atoms): 3 to 5 s each on 8 vCPUs (AMD EPYC)."]}